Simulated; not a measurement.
{"property": "adsorption energy", "adsorbate": "MoF6", "adsorbate_name": "molybdenum hexafluoride", "adsorbate_formula": "F6Mo", "surface": "TiN(111), with a full layer of O in the places of the next N", "series": ["Adsorption of compounds of Mo on TiN(111), with a full layer of O in the places of the next N, changing the ligands", "Adsorption of the compounds MF6 on TiN(111), with a full layer of O in the places of the next N, changing the central atom M", "Adsorption of MoF6 on TiN(111), changing how the surface is ended"], "definition": "The energy of the slab with one adsorbate, less those of the relaxed clean slab and the free adsorbate, so that a negative one means binding. It has no zero-point, thermal or spin–orbit term.", "method": "Plane-wave PAW DFT, with a dipole correction and Gaussian smearing of 0.2 eV, extrapolated to none. r²SCAN+rVV10 relaxed the slabs at a cutoff of 570 eV with a shifted 2×2 mesh, and their energies are single points with a shifted 3×3 mesh. rev-vdW-DF2 and vdW-DF2 each relaxed the lowest structure and its references again, with no search of its own (so a looser form may be lower in it) and with the slab scaled to its own lattice, at 510 eV (570 for vdW-DF2). The free adsorbate is in a box, at Γ with 0.01 eV of smearing. The DFT code's cutoffs are the middle of a smooth edge, and its single points have its search for lower electronic states. The slab's runs have no spin, and that with the adsorbate was tested for a magnetic state.", "slab": "The slab was cut from the bulk crystal, with 7 atomic layers, of which 4 are Ti. The lowest 3 are held at the bulk's places. A held layer of O covers its back. Its cell has 48 Ti, 36 N and 24 O, and one adsorbate on one side, which is 1.08 per nm².", "search": "The learned potential PET-MAD with D3 and another learned potential proposed poses from 240 starts and 48 further moves. DFT took a few steps in 10 trials, and went on to relax 3. The search was for the whole molecule, and didn't look for its reactions, whose products may lie much lower. Starts were put in contact, so a barrier may lie between the gas and a structure here.", "known_errors": "This sort of face wasn't checked against measurements. On others r²SCAN+rVV10 mostly bound small adsorbates too strongly, with mean errors of 23% for atoms, radicals and CO on bare metals, 31% for other molecules there and 41% on bare conducting compounds. Against the RPA on its own structures, on Cu, Ru, Mo and TiN, r²SCAN+rVV10 bound molecules more strongly by 0.42 eV on average (44%, in 38 cases), and atoms and radicals by 0.45 eV (12%, in 17). rev-vdW-DF2 did so by 21% and 13%. In 70 random cases, two searches that were at least as thorough as this one differed by over 0.05 eV in five (by up to 1.2 eV, or about 50%), and in a sixth only one of them found a minimum with the molecule whole. So a lower structure is missed in a few per cent or more. In 25 cases, 1.3 to 2 times the area moved the energy by 0.02 eV on average (1%), and 0.19 at most. On ten metallic faces two more held layers moved CO's and O's energies by 0.06 eV on average (2%), and by 0.13 at most.", "notes": ["This structure is in effect an addition, in which its F atoms have largely pulled a Ti out of the surface.", "The full, ordered layer is an idealised ending."], "adsorption_energy_eV": {"r²SCAN+rVV10": -1.65, "rev-vdW-DF2": -1.07, "vdW-DF2": -2.12}, "in_r²SCAN+rVV10": {"geometry": {"about": "A bond here is a distance within 0.4 Å of the sum of two covalent radii, or 0.3 Å with H.", "binding": "Its Mo is bonded to 1 Ti of the surface; 3 of its F are each bonded to 1 Ti of the surface. Within the slab 3 Ti–N bonds opened.", "bonds_to_the_surface": {"adsorbate Mo (which had bonds to 6 F) to surface Ti (which had 3 N and 3 O among its neighbours)": {"ang": [2.52], "bond_index_ICOBI": [0.68]}, "adsorbate F (which had bonds to 1 Mo) to surface Ti (which had 3 N and 3 O among its neighbours)": {"ang": [2.03, 2.03, 2.04], "bond_index_ICOBI": [0.35, 0.35, 0.32]}}, "height_of_its_lowest_F_over_the_outermost_O_ang": 2.21, "its_most_changed_bonds_free_and_adsorbed_ang": {"Mo–F": [[1.829, 2.026], [1.829, 2.025], [1.829, 2.008], [1.829, 1.806]]}, "largest_move_in_the_slab_but_for_H_ang": {"Ti": 1.94}, "shortest_distance_to_its_periodic_images_ang": 7.02}, "parts_of_the_energy_eV": {"straining_the_slab": 2.78, "straining_the_adsorbate": 1.57, "joining_the_two_in_those_shapes": -6.0}, "rVV10's_term_within_the_whole_eV": -0.2, "bader_charges_e": {"net_on_the_adsorbate's_atoms": -1.03, "at_its_closest_bonds_before_and_after": {"adsorbate Mo (which had bonds to 6 F)": [3.25, 2.66], "adsorbate F (which had bonds to 1 Mo)": [-0.54, -0.68], "surface Ti (which had 3 N and 3 O among its neighbours)": [2.09, 2.19]}}, "dipole_of_the_free_adsorbate_debye": 0.0, "work_function_clean_and_covered_eV": [5.64, 6.02], "d_band_centre_of_the_clean_site_from_the_fermi_level_eV": {"Ti": 0.69}, "other_relaxed_structures": [{"binding": "3 of its F are each bonded to 1 Ti of the surface. Within the slab 3 Ti–N bonds opened.", "closest_bonds": ["adsorbate F (which had bonds to 1 Mo) to surface Ti (which had 3 N and 3 O among its neighbours), 2.05 Å", "adsorbate F (which had bonds to 1 Mo) to surface Ti (which had 3 N and 3 O among its neighbours), 2.08 Å"]}, {"binding": "It is split into F5Mo (bonded to the surface's O and Ti) and F (bonded to the surface's Ti). Within the adsorbate 1 Mo–F bond opened. Within the slab 6 Ti–N bonds opened.", "energy_from_the_same_zero_eV": -1.48}], "structure": {"about": "In Å, from the slab's nearest atom, with z along the outward normal.", "cell_ang": [[10.347, 0.0, 0.0], [-5.174, 8.961, 0.0], [0.0, 0.0, 30.0]], "adsorbate": ["Mo 0.28 -0.01 2.50", "F -0.45 1.30 3.57", "F 2.05 -0.01 2.89", "F 0.63 -1.52 1.20", "F -0.44 -1.32 3.57", "F -1.43 0.00 1.45", "F 0.63 1.51 1.20"], "nearest_atoms_of_the_slab": ["Ti 0.00 0.00 0.00", "O -0.94 -1.47 -0.96", "O -0.94 1.46 -0.96", "O 1.67 0.00 -0.91", "O 1.65 -3.00 -1.03", "O 1.65 2.99 -1.03", "O -3.52 -0.01 -1.03", "Ti -0.06 -2.88 -1.98", "Ti -0.07 2.89 -1.98", "Ti 2.45 -1.46 -2.01", "Ti 2.45 1.47 -2.01", "N -1.87 0.00 -3.25", "N 0.82 -1.56 -3.24", "N 0.82 1.55 -3.24"]}}, "as_the_other_functionals_relaxed_it": {"rev-vdW-DF2": {"lattice_longer_by_percent": 0.1, "bond_from_its_Mo_to_Ti_ang": 2.54}, "vdW-DF2": {"lattice_longer_by_percent": 2.5, "bond_from_its_Mo_to_Ti_ang": 2.59}}, "orbital_levels_from_the_vacuum_eV": {"about": "An empty level within 1.2 eV of the vacuum is left out.", "r²SCAN+rVV10": {"free_adsorbate": {"highest_filled": -11.13, "lowest_empty": -6.26}}}, "runs_below": "They are those on the slab with its adsorbate, and any that ran out of memory. The references' had like inputs, and are left out with their warnings. The first steps were stopped after six on purpose, which the DFT code can call a failure.", "run_times": ["relaxations with a learned potential, and not DFT (115 atoms): 26 s on one shared H100.", "search for poses with the learned potential PET-MAD-S 1.6.0 and D3 (115 atoms): 1,030 s on 16 vCPUs (AMD EPYC).", "r²SCAN+rVV10 first steps from several poses in the DFT code, 3 runs (115 atoms): 1,026 to 2,336 s each on 8 vCPUs (Intel Xeon).", "r²SCAN+rVV10 relaxation, 2 runs (115 atoms): 406 to 533 s each on 8 vCPUs (Intel Xeon).", "r²SCAN+rVV10 single point (115 atoms): 2,855 s on 16 vCPUs (AMD EPYC).", "r²SCAN+rVV10 single point, 2 runs (115 atoms): 1,268 to 2,794 s each on 8 vCPUs (Intel Xeon).", "run in the DFT code that needed more memory: 558 s on 8 vCPUs (AMD EPYC).", "rev-vdW-DF2 relaxation (115 atoms): 380 s on 8 vCPUs (Intel Xeon).", "rev-vdW-DF2 single point (115 atoms): 163 s on 8 vCPUs (Intel Xeon).", "vdW-DF2 relaxation (115 atoms): 1,192 s on 8 vCPUs (Intel Xeon).", "vdW-DF2 single point (115 atoms): 307 s on 8 vCPUs (Intel Xeon)."]}